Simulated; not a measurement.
{"formula": "SrZn2Sb2", "space_group": "P-3m1", "property": "vacancy", "of": {"defect": "Sr vacancy", "charge": 0}, "method": {"name": "r²SCAN+rVV10 supercell, relaxed in a fixed cell", "program": "dft", "known_error": "In 25 pure metals the vacancy's energy was 0.3 eV from the measured one on average and up to 1.1 eV off; no alloy or metallic compound was checked, and of magnetic compounds only two oxides, whose O vacancies were 0.3 and 0.9 eV too high."}, "notes": ["The values leave out spin–orbit coupling."], "caution": "The crystal's structure or ground state is in some doubt; see the notes after the results.", "structure": {"cell": {"a": 4.486, "c": 7.684}, "sites": [["Sr", "1a", 0, 0, 0], ["Zn", "2d", "1/3", "2/3", 0.3669], ["Sb", "2d", "1/3", "2/3", 0.729]], "relaxed_in": "r²SCAN+rVV10", "starting_structure": "a measured one from the Crystallography Open Database"}, "values": {"formation_energy_with_its_atom_put_in_its_element_eV": null, "element_as": null, "change_of_net_moment_muB": null}, "ground_state": {"method": "r²SCAN+rVV10", "program": "dft", "energy_above_hull_meV_per_atom": 0, "magnetic_order": "none"}, "notes_on_the_results": {"notes": ["Its energy isn't settled. It seems to shift the Fermi level of so small a supercell, which can make its energy far too high. In a supercell of 50 atoms that repeats every 10.9 Å, the calculation gave 3.69 eV for the vacancy, against fcc Sr (space group Fm-3m, ferromagnetic in r²SCAN+rVV10, unlike the real metal; the moments lower that metal by about 8 meV per Sr atom). A lone vacancy's energy in this crystal may be very different, so nothing here counts as a value. A learned potential (PET-OMat) gave DFT its first guess.", "The remaining notes are on the crystal's structure and ground state.", "Learned potentials relaxed some other structures of this formula and put them higher, and DFT didn't calculate them, so one may still be lower.", "The ground state's bands, in r²SCAN+rVV10, touch or overlap only slightly, and that functional can close a real gap."]}, "run_times": {"this_property": ["The learned potential PET-OMat, relaxations of a supercell with a vacancy (49 atoms, 1 defect position): 34 s on 16 vCPUs (AMD EPYC).", "r²SCAN+rVV10 relaxation in a fixed cell, 2 runs (18 k-points, 4 steps): 41 s (50 atoms) and 45 s (49 atoms) on 16 vCPUs (AMD EPYC).", "r²SCAN+rVV10 single point, 3 runs: from 26 s (5 atoms, 1,200 k-points) to 2.7 min (49 atoms, 120 k-points) on 16 vCPUs (AMD EPYC), summing to 3.6 min.", "r²SCAN+rVV10 single point (5 atoms, 180 k-points): 10 s on 4 vCPUs (AMD EPYC).", "Together these used 91 vCPU-minutes.", "Its runs, timed or not, include those on the perfect crystal, but not any shared ones behind its element's energy."]}}